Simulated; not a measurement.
{"material": "amorphous SiO₂/largely crystalline HfO₂ with an oxide layer of 75% B and 25% In", "family": "dipole layers between amorphous silica and largely crystalline hafnia", "design": {"dopant": "B", "codopant": "In", "share": 25}, "added_cations_1e14_per_cm2": {"B": 5.44, "In": 1.81}, "method": "Learned potentials made this structure. NEP89 quenched the two films, and PET-MAD relaxed them, and then, with every mass set to 25 u, melted the middle of the stack at 5000 K, held it at 3200 K for 4.5 ps, cooled it to 1400 K in 9 ps and then to 100 K, and relaxed it. r²SCAN at 500 eV (PAW, Γ point, dipole correction) then relaxed it for up to 12 steps, towards 0.12 eV/Å. Atoms tagged 0 stayed where the potentials put them, and those tagged 2 moved as one body. The undoped stacks' and crystalline oxides' values were calculated beforehand in the DFT code, with the same PAW files. A threshold shift is the vacuum step of a blank, which is the same stack with a layer of HfO₂, less this stack's.", "check_against_measurements": "This method missed its check: for six elements, differences between mean shifts were 0.32 V off, where 0.25 was allowed and predicting no change gives 0.44. That supports a large change's direction, and not its size. The other quantities are unchecked. No measured shift was compared for B. No measured shift was compared for In.", "limits": "There is no silicon channel, gate metal or fixed charge, and the layer was put at the interface by hand. The potentials have no explicit long-range electrostatics. PET-MAD's energies favour large dipoles more than r²SCAN's do, so it probably exaggerates differences between layers. The slab's free faces can set its gap. The melt's height is fixed by an assumed volume for each oxide, which the added thickness mostly repeats.", "note": "This is one small glass. Its step scatters from glass to glass by 0.6 to 1.2 V, depending on the layer, so only the mean of many is a prediction. A state's shares are as the DFT code divides it among the atoms, and another division would give other shares.", "zero_of_the_shifts": "The blank only adds HfO₂ to HfO₂, which should shift nothing, yet its vacuum step lies 0.26 ± 0.05 V from that of the stack with no layer, for an unknown cause. So the zero of these shifts is unsure by about that much, and those from the blank were mostly more negative than the measured ones. This layer's mean shift is negative from the blank and positive from the stack with no layer, so the calculation doesn't show which way it moves a threshold.", "threshold_shift_of_all_cells_V": {"mean": -0.153, "standard_error": 0.076, "cells": 126, "mean_from_the_stack_with_no_layer": 0.111}, "r2SCAN": {"vacuum_step_hafnia_less_silica_eV": -0.228, "slab_gap_eV": 4.292, "highest_filled_state_shares": {"Si": 0.0, "O": 0.95, "Hf": 0.04, "In": 0.0, "B": 0.01}, "lowest_empty_state_shares": {"Si": 0.22, "O": 0.64, "Hf": 0.06, "In": 0.06, "B": 0.02}, "threshold_shift_V": -1.145, "largest_force_left_eV_per_angstrom": 0.103, "dopants": {"B": {"effective_coordination_number": 2.73, "oxygen_bond_angstrom": 1.348, "share_of_its_oxygens_on_Si": 0.07, "share_of_its_oxygens_on_Hf": 0.73}, "In": {"effective_coordination_number": 5.13, "oxygen_bond_angstrom": 2.126, "share_of_its_oxygens_on_Si": 0.0, "share_of_its_oxygens_on_Hf": 0.83}}, "Si_O_Si_bridges": 46, "oxygens_on_one_Si": 3, "O_O_bonds": 0}, "structure_from_the_learned_potentials": {"cell_angstrom": [10.5, 10.5, 29.0], "elements": "Si Si Si O Si O Si O O O O Si Si Si Si O O Si O Si Si O O Si O Si O O Si O O Si O Si O Si Si O Si Si Si O O O O O O O O Si O O O O Si O O O O O O O O O O O O O O O O O O Hf Hf O O O O O O O O O Hf O O O O O O O O Hf O O O Hf O Hf O O Hf O Hf Hf Hf O O O Hf O O Hf Hf O O Hf O O Hf Hf O O O Hf Hf O O Hf Hf O Hf O O O O Hf Hf O O Hf O O O O O In O B O O B O O O B B In B B O O O", "tags": "10111100011101110101110110100110100001000111000001010100100100000101011121111211211122212221211122121122112222222211222211212111121121211212122111111111111111111111", "positions_angstrom": [[3.029, 6.53, 11.532], [4.583, 10.281, 6.338], [5.643, 5.892, 11.265], [0.778, 0.908, 11.4], [9.829, 8.779, 12.292], [8.395, 3.845, 10.284], [7.96, 3.932, 8.724], [3.571, 0.845, 5.58], [2.392, 4.998, 7.842], [1.381, 3.221, 13.583], [5.897, 6.756, 9.923], [8.471, 6.24, 11.99], [2.43, 1.911, 6.097], [2.376, 0.831, 11.503], [4.707, 2.884, 10.738], [3.079, 0.576, 10.07], [4.439, 0.126, 7.941], [1.775, 3.71, 12.138], [9.932, 1.533, 7.596], [9.481, 3.7, 11.479], [9.633, 0.924, 11.455], [4.518, 6.618, 12.141], [4.771, 2.489, 9.119], [2.131, 8.816, 13.269], [5.065, 4.422, 10.831], [3.667, 1.329, 8.743], [3.136, 6.426, 9.926], [2.744, 3.464, 5.669], [8.448, 7.494, 6.895], [8.902, 7.559, 12.796], [2.76, 10.303, 12.705], [3.612, 7.319, 6.625], [2.388, 5.176, 12.123], [7.721, 10.218, 6.157], [0.664, 5.128, 5.976], [2.115, 6.365, 8.674], [6.062, 6.389, 8.364], [9.157, 2.282, 12.183], [2.249, 4.91, 6.217], [8.604, 1.15, 8.45], [9.87, 1.815, 5.993], [2.985, 2.56, 11.526], [10.276, 8.511, 10.72], [8.741, 6.501, 10.399], [9.361, 3.34, 5.655], [0.924, 1.578, 5.528], [7.606, 2.42, 8.265], [9.434, 7.773, 8.173], [8.337, 8.736, 5.855], [9.903, 7.341, 9.646], [4.711, 6.505, 7.503], [5.358, 3.349, 13.417], [7.852, 10.403, 7.769], [9.03, 10.181, 12.265], [9.651, 4.77, 6.399], [9.295, 4.494, 7.971], [0.674, 6.391, 9.379], [6.132, 10.405, 5.811], [3.072, 6.178, 5.569], [9.332, 4.958, 12.48], [4.128, 8.732, 6.039], [7.008, 7.414, 7.589], [8.808, 6.131, 6.065], [6.715, 4.896, 8.353], [2.352, 7.602, 7.635], [0.531, 9.009, 13.331], [8.712, 0.802, 5.413], [2.285, 7.862, 11.96], [2.51, 1.845, 7.724], [9.049, 0.873, 9.956], [6.939, 5.83, 12.19], [0.56, 3.653, 11.05], [8.661, 1.706, 23.513], [3.123, 7.003, 19.353], [8.531, 10.352, 19.385], [6.868, 6.876, 17.74], [6.949, 3.541, 18.038], [8.631, 3.456, 21.559], [9.633, 6.912, 17.936], [9.774, 5.232, 19.938], [0.977, 8.692, 23.587], [4.496, 8.548, 19.945], [3.25, 2.056, 15.499], [2.152, 8.904, 19.213], [4.786, 5.194, 22.043], [8.665, 8.698, 23.523], [8.628, 10.445, 21.567], [4.484, 3.472, 17.885], [5.906, 3.447, 21.747], [3.416, 1.698, 23.525], [8.634, 6.956, 21.558], [4.477, 1.743, 19.83], [0.661, 6.95, 21.758], [5.824, 1.854, 18.24], [1.864, 3.689, 17.67], [7.241, 5.298, 19.726], [3.417, 8.689, 23.513], [7.375, 6.947, 23.139], [9.652, 3.743, 17.863], [10.041, 5.202, 22.044], [3.041, 0.406, 17.382], [4.127, 6.523, 17.578], [7.37, 3.451, 23.139], [3.382, 6.927, 21.565], [6.666, 9.038, 17.19], [3.611, 10.274, 19.396], [10.041, 8.697, 22.056], [3.376, 10.451, 21.568], [3.377, 3.438, 21.559], [3.415, 5.185, 23.519], [10.042, 1.699, 22.051], [0.975, 1.7, 23.582], [0.972, 5.2, 23.577], [7.373, 10.449, 23.147], [2.671, 6.507, 15.974], [6.091, 10.11, 15.616], [0.654, 3.449, 21.761], [2.126, 10.445, 23.157], [6.226, 8.695, 23.571], [0.655, 10.447, 21.773], [8.463, 3.549, 19.393], [5.751, 5.161, 18.319], [6.22, 5.198, 23.568], [0.547, 9.772, 16.294], [8.662, 5.206, 23.51], [0.422, 5.238, 18.138], [1.557, 3.455, 15.611], [5.545, 1.848, 11.626], [9.967, 1.773, 19.943], [2.125, 6.941, 23.15], [8.349, 7.002, 19.468], [5.384, 10.34, 18.209], [4.785, 1.699, 22.049], [9.836, 8.766, 19.88], [6.223, 1.704, 23.572], [1.942, 5.276, 19.62], [7.43, 1.582, 19.46], [4.793, 8.693, 22.047], [3.008, 3.514, 19.354], [5.901, 10.448, 21.763], [8.308, 10.033, 17.426], [2.125, 3.445, 23.148], [5.907, 6.944, 21.748], [4.459, 5.207, 19.889], [6.749, 7.643, 15.582], [0.181, 0.596, 18.169], [7.298, 8.763, 19.402], [0.412, 8.639, 17.989], [0.915, 5.371, 15.913], [0.458, 0.537, 16.729], [3.293, 4.734, 15.317], [1.87, 1.692, 19.537], [0.59, 1.432, 19.201], [6.031, 1.068, 13.798], [1.72, 6.982, 17.693], [5.943, 1.908, 16.083], [3.092, 1.179, 16.405], [6.035, 0.846, 15.162], [5.072, 3.706, 15.386], [6.656, 6.572, 16.324], [5.673, 2.112, 13.016], [6.189, 5.297, 16.158], [0.653, 1.686, 16.057], [2.673, 8.037, 14.588]]}, "structure_after_r2SCAN": {"cell_angstrom": [10.5, 10.5, 29.0], "elements": "Si Si Si O Si O Si O O O O Si Si Si Si O O Si O Si Si O O Si O Si O O Si O O Si O Si O Si Si O Si Si Si O O O O O O O O Si O O O O Si O O O O O O O O O O O O O O O O O O Hf Hf O O O O O O O O O Hf O O O O O O O O Hf O O O Hf O Hf O O Hf O Hf Hf Hf O O O Hf O O Hf Hf O O Hf O O Hf Hf O O O Hf Hf O O Hf Hf O Hf O O O O Hf Hf O O Hf O O O O O In O B O O B O O O B B In B B O O O", "tags": "10111100011101110101110110100110100001000111000001010100100100000101011121111211211122212221211122121122112222222211222211212111121121211212122111111111111111111111", "positions_angstrom": [[3.056, 6.732, 11.463], [4.583, 10.281, 6.338], [5.65, 5.961, 11.255], [0.769, 1.038, 11.328], [9.892, 8.834, 12.272], [8.356, 3.885, 10.288], [7.96, 3.932, 8.724], [3.571, 0.845, 5.58], [2.392, 4.998, 7.842], [1.449, 3.45, 13.479], [5.922, 6.817, 9.908], [8.486, 6.31, 12.003], [2.43, 1.911, 6.097], [2.356, 1.041, 11.462], [4.679, 3.0, 10.687], [3.067, 0.643, 10.077], [4.439, 0.126, 7.941], [1.746, 3.936, 12.024], [9.932, 1.533, 7.596], [9.458, 3.764, 11.47], [9.633, 0.99, 11.449], [4.515, 6.664, 12.132], [4.771, 2.489, 9.119], [2.25, 9.07, 13.154], [5.043, 4.534, 10.731], [3.667, 1.329, 8.743], [3.178, 6.529, 9.871], [2.744, 3.464, 5.669], [8.448, 7.494, 6.895], [8.973, 7.616, 12.792], [2.774, 10.599, 12.704], [3.612, 7.319, 6.625], [2.237, 5.451, 11.999], [7.721, 10.218, 6.157], [0.664, 5.128, 5.976], [2.115, 6.365, 8.674], [6.062, 6.389, 8.364], [9.167, 2.346, 12.178], [2.249, 4.91, 6.217], [8.604, 1.15, 8.45], [9.87, 1.815, 5.993], [2.963, 2.759, 11.404], [10.307, 8.55, 10.692], [8.76, 6.537, 10.407], [9.361, 3.34, 5.655], [0.924, 1.578, 5.528], [7.606, 2.42, 8.265], [9.434, 7.773, 8.173], [8.337, 8.736, 5.855], [9.919, 7.363, 9.646], [4.711, 6.505, 7.503], [5.535, 3.637, 13.301], [7.852, 10.403, 7.769], [9.095, 10.234, 12.274], [9.651, 4.77, 6.399], [9.295, 4.494, 7.971], [0.681, 6.398, 9.382], [6.132, 10.405, 5.811], [3.072, 6.178, 5.569], [9.305, 5.002, 12.488], [4.128, 8.732, 6.039], [7.008, 7.414, 7.589], [8.808, 6.131, 6.065], [6.715, 4.896, 8.353], [2.352, 7.602, 7.635], [0.64, 9.057, 13.249], [8.712, 0.802, 5.413], [2.478, 8.167, 11.813], [2.51, 1.845, 7.724], [9.024, 0.891, 9.961], [6.943, 5.942, 12.183], [0.517, 3.771, 10.968], [8.91, 2.245, 23.271], [3.388, 7.512, 19.142], [8.812, 10.918, 19.127], [7.099, 7.396, 17.519], [7.232, 4.043, 17.784], [8.88, 3.996, 21.316], [9.886, 7.41, 17.696], [10.027, 5.768, 19.7], [1.226, 9.231, 23.344], [4.732, 9.066, 19.7], [3.464, 2.449, 15.32], [2.374, 9.381, 19.03], [5.034, 5.734, 21.8], [8.914, 9.238, 23.28], [8.877, 10.985, 21.324], [4.771, 3.965, 17.612], [6.154, 3.987, 21.504], [3.664, 2.238, 23.282], [8.883, 7.496, 21.315], [4.71, 2.301, 19.591], [0.91, 7.49, 21.515], [6.123, 2.338, 18.055], [2.131, 4.162, 17.487], [7.506, 5.817, 19.48], [3.666, 9.229, 23.271], [7.624, 7.487, 22.897], [9.932, 4.239, 17.637], [10.29, 5.742, 21.802], [3.186, 0.713, 17.121], [4.386, 6.991, 17.354], [7.619, 3.991, 22.897], [3.631, 7.467, 21.322], [6.843, 9.555, 17.022], [3.809, 10.8, 19.171], [10.29, 9.237, 21.813], [3.625, 10.99, 21.326], [3.626, 3.978, 21.317], [3.664, 5.725, 23.277], [10.291, 2.239, 21.809], [1.223, 2.24, 23.339], [1.221, 5.739, 23.334], [7.622, 10.989, 22.905], [2.945, 6.887, 15.804], [5.907, 10.474, 15.518], [0.902, 3.989, 21.518], [2.375, 10.985, 22.914], [6.475, 9.235, 23.328], [0.904, 10.986, 21.531], [8.728, 4.07, 19.155], [6.033, 5.666, 18.076], [6.469, 5.738, 23.326], [0.63, 10.235, 16.062], [8.911, 5.746, 23.267], [0.686, 5.734, 17.946], [1.777, 3.881, 15.47], [5.542, 2.017, 11.589], [10.238, 2.33, 19.699], [2.374, 7.481, 22.907], [8.603, 7.527, 19.221], [5.575, 10.876, 18.069], [5.034, 2.239, 21.806], [10.07, 9.29, 19.628], [6.472, 2.244, 23.33], [2.213, 5.775, 19.411], [7.687, 2.121, 19.314], [5.042, 9.233, 21.804], [3.304, 4.014, 19.129], [6.149, 10.988, 21.52], [8.315, 10.802, 17.173], [2.374, 3.985, 22.905], [6.156, 7.483, 21.506], [4.736, 5.705, 19.642], [7.127, 8.184, 15.368], [0.363, 1.029, 17.986], [7.577, 9.31, 19.117], [0.696, 9.106, 17.769], [1.169, 5.805, 15.73], [0.601, 0.988, 16.528], [3.524, 5.109, 15.104], [2.129, 2.142, 19.265], [0.837, 1.92, 18.965], [6.261, 1.366, 13.698], [1.986, 7.459, 17.487], [6.184, 2.293, 15.925], [3.307, 1.527, 16.181], [6.131, 1.192, 15.057], [5.332, 4.129, 15.267], [6.942, 7.102, 16.077], [5.809, 2.38, 12.934], [6.435, 5.837, 15.89], [0.83, 2.15, 15.911], [2.905, 8.382, 14.446]]}, "run_times": ["melt and quench of 2 cells with the learned potential PET-MAD, 64 runs (164 atoms): 2,029 to 5,369 s each on 4 vCPUs (AMD EPYC, Intel Xeon).", "r²SCAN relaxation, 127 runs (164 atoms): 110 to 740 s each on 16 vCPUs (AMD EPYC, Intel Xeon).", "HSE06 single point, 4 runs (164 atoms): 589 to 679 s each on 16 vCPUs (AMD EPYC)."]}